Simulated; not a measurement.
{"formula": "ScIn3F6", "space_group": "Fmmm", "property": "Bader charges", "method": {"name": "r²SCAN, with Bader's analysis of the density", "program": "our DFT code", "known_error": "In our tests on over 100 crystals, our DFT code's and VASP's mean charges of an element differed by 0.01 e in the median, and by about 0.3 e at most, in perchlorates, where our DFT code's match a calculation with all the electrons."}, "notes": ["A Bader charge is not an oxidation state: in a salt it's usually smaller, and in an alloy it also counts how the atoms share the space.", "Our own script averages the atoms' charges, and gives any maximum of the density on a bond between two like atoms of a non-metal or metalloid to those atoms.", "The remaining notes are on the crystal's structure and ground state.", "The gap of a halide in r²SCAN is typically 25 to 35% too narrow, by our tests."], "values": {"mean_charges_e": {"Sc": 2.23, "In": 0.92, "F": -0.83}, "mean_basin_volumes_Å3": {"Sc": 8.1, "In": 29.0, "F": 15.8}}, "structure": {"cell": {"a": 7.647, "b": 9.018, "c": 11.025}, "sites": [["Sc", "4a", 0, 0, 0], ["In", "4b", 0, 0, 0.5], ["In", "8f", 0.25, 0.25, 0.25], ["F", "8h", 0, 0.2222, 0], ["F", "16n", 0.1889, 0, 0.1289]], "relaxed_in": "r²SCAN", "starting_structure": "a calculated one from the Alexandria database"}, "ground_state": {"method": "r²SCAN", "program": "our DFT code", "energy_above_hull_meV_per_atom": 133, "magnetic_order": "none"}, "run_times": {"this_property": ["Our DFT code, r²SCAN single point with Bader charges (10 atoms, 192 k-points): 22 s on 4 vCPUs (Intel Xeon)."]}}